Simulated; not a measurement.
{"formula": "MgSe", "space_group": "F-43m", "property": "point defect", "of": {"defect": "Zn on Mg's site"}, "method": {"name": "HSE06 supercell at one k-point, with the atoms held where r²SCAN+rVV10 left them after a search in PBEsol, and corrected for its size", "program": "VASP 6.6.1, with our DFT code for the band gap and the permittivities, and pydefect 0.10.1 for the correction", "known_error": "This sort of defect wasn't checked systematically, but donors' levels deeper than 0.1 eV were 0.3 eV from measured ones on average, and anion vacancies' 0.5 eV; it binds localised holes less deeply than our study in r²SCAN, by up to 2 eV in the widest gaps."}, "notes": ["Charges from +2 to −2 were calculated, in a supercell of 54 atoms whose images lie 12.6 Å apart. There, at one mean-value k-point, away from Γ, VASP relaxed 18 defect structures with PBEsol, and then, with r²SCAN+rVV10, the best at each charge that the defect held. A relaxation stops, often at its first step in the second functional, once it is predicted to gain under 4 meV more in the first or 8 meV in the second, and that gain is counted. One that runs out of steps may have up to 50 meV left. The size correction (after Kumagai and Oba) uses a static permittivity of 6.6.", "An electron that might trap itself beside it wasn't sought. Only the nearest neighbours are listed, so longer bonds may be left out.", "The remaining notes are on the crystal's structure and ground state.", "The gap in r²SCAN+rVV10 is typically 20 to 30% too narrow, by our tests."], "caution": "Some of these results are doubtful; see the notes after them.", "structure": {"cell": {"a": 5.928}, "sites": [["Mg", "4a", 0, 0, 0], ["Se", "4c", 0.25, 0.25, 0.25]], "relaxed_in": "r²SCAN+rVV10", "starting_structure": "a calculated one from the Open Quantum Materials Database"}, "values": {"host_band_gap_eV": 3.67, "stable_charges": [0], "transition_levels": []}, "ground_state": {"method": "r²SCAN+rVV10", "program": "our DFT code", "energy_above_hull_meV_per_atom": 24, "magnetic_order": "none"}, "notes_on_the_results": {"notes": ["VASP then ran HSE06 on two of the defect's structures and on the perfect cell, with the atoms held. Those are the states that were stable in r²SCAN or might become so, and the hybrid hasn't tested any other charge. The valence-band top is the perfect cell's highest level, moved by r²SCAN's step from its k-point to the true top, and the gap of 3.7 eV is HSE06's by our DFT code.", "The defect is neutral at every Fermi level, with no level found in the gap. No positive state was found to be stable in the gap (though the crossing (+1/0) lies only 0.20 eV inside the valence band). No negative state was found to be stable in the gap.", "Counting from the valence-band top, the study from r²SCAN+rVV10's energies, in the same gap, has (+1/0) at 0.19 eV. That study's energy at a charge of +1 isn't plain r²SCAN's, whose self-interaction tends to spread a carrier. The trapped hole's energy is taken from its orbital, as calculated in the same structure without that carrier.", "At a charge of 0, it has 4 Se at 2.47 Å, where Mg had 4 Se at 2.57 Å.", "HSE06 often makes so wide a gap too narrow, by a few tenths of an eV or, in the widest, by over 2 eV, so levels may lie further from one edge or both than is given, and one just inside the true gap may be missed.", "The remaining notes are on the crystal's structure and ground state.", "The crystal lies 24 meV per atom above another structure of this formula, a measured one (COD 9008673) in space group Fm-3m."]}, "run_times": {"this_property": ["Our DFT code, r²SCAN single point, 2 runs (2 atoms): 3 s (9×9×9 k-mesh) and 4 s (6×6×6 k-mesh) on 4 vCPUs (AMD EPYC).", "Our DFT code, r²SCAN single point with band energies, 2 runs (2 atoms, 6×6×6 k-mesh): 3 s (bands at 45 k-points) and 5 s (bands at 2 k-points) on 4 vCPUs (AMD EPYC).", "Our DFT code, HSE06 single point with band energies (2 atoms, 5×5×5 k-mesh, bands at 2 k-points): 7 s on 16 vCPUs (AMD EPYC).", "Our DFT code, r²SCAN single point with band energies (2 atoms, 7×7×7 k-mesh, bands at 4 k-points): 3 s on 4 vCPUs (Intel Xeon 6975P-C).", "Our DFT code, r²SCAN DFPT Γ-point phonons, permittivity and Born charges with their ground state (2 atoms, 6×6×6 k-mesh, further k-points of its own for the field's response): 8 s on 4 vCPUs (Intel Xeon Platinum 8488C).", "pydefect, finite-size charge corrections, 21 runs: 2 to 3 s each on 4 vCPUs, summing to 51 s.", "Its runs, timed or not, include those on the perfect crystal, and the semilocal search for the defect's structures."]}}